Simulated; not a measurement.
{"formula": "LiCoPO4", "space_group": "C2/c", "property": "electric field gradients and quadrupole couplings", "method": {"name": "r²SCAN+U (U = 2.3 eV on Co)", "program": "dft", "known_error": "In our tests on 74 crystals, none a known magnet or with a U, 83 quadrupole couplings lay typically 10% from the measured ones, but small ones can be far off, and in four salts with nearly degenerate d orbitals Fe's Mössbauer splittings were mostly 1.6 to 3 times too large."}, "notes": ["The gradients are for atoms at rest. Vzz is the tensor's principal value of largest size. A coupling is the size of eQVzz/h, for the isotope's tabulated quadrupole moment Q (Stone, IAEA, INDC(NDS)-0833, 2021). A site's number counts its element's sites in the structure's order.", "The gradients are those of the magnetic state, whose order, uneven filling of the orbitals or slight distortion can give a site a gradient or an asymmetry that the structure's symmetry forbids. Where it makes a site's atoms differ, the largest is given. An NQR line leaves out the hyperfine field of that order, which would split it.", "The remaining notes are on the crystal's structure and ground state.", "In our tests on oxides, the gap in r²SCAN with a U missed measured ones by 0.5 eV on average, and was about as often too wide as too narrow.", "r²SCAN+U can choose the wrong magnetic order, or give one to a crystal that really has none.", "With a U, an order of the d orbitals can distort a crystal far more than it really does."], "caution": "Some of these results are doubtful; see the notes after them.", "values": {"sites": {"Li": {"Vzz_1e21_V_per_m2": -0.23, "asymmetry": 0.05, "isotope": "7Li", "quadrupole_coupling_size_MHz": 0.226, "highest_NQR_line_MHz": 0.113}, "Co": {"Vzz_1e21_V_per_m2": -8.35, "asymmetry": 1.0, "isotope": "59Co", "quadrupole_coupling_size_MHz": 84.8, "highest_NQR_line_MHz": 16.2}, "P": {"Vzz_1e21_V_per_m2": -1.16, "asymmetry": 0.94}, "O1": {"Vzz_1e21_V_per_m2": 9.34, "asymmetry": 0.4, "isotope": "17O", "quadrupole_coupling_size_MHz": 5.78, "highest_NQR_line_MHz": 1.68}, "O2": {"Vzz_1e21_V_per_m2": 9.19, "asymmetry": 0.18, "isotope": "17O", "quadrupole_coupling_size_MHz": 5.69, "highest_NQR_line_MHz": 1.7}}}, "structure": {"cell": {"a": 5.447, "b": 8.168, "c": 6.18, "beta": 90.32}, "sites": [["Li", "4e", 0, 0.3293, 0.25], ["Co", "4a", 0, 0, 0], ["P", "4e", 0, 0.6483, 0.25], ["O", "8f", 0, 0.2469, 0.5459], ["O", "8f", 0.228, 0.4681, 0.7507]], "relaxed_in": "r²SCAN+U (U = 2.3 eV on Co)", "starting_structure": "a calculated one from the Materials Cloud three-dimensional crystals database, as copied in the data set Massive Atomic Diversity"}, "ground_state": {"method": "r²SCAN+U", "program": "dft", "energy_above_hull_meV_per_atom": 0, "magnetic_order": "antiferromagnetic"}, "notes_on_the_results": {"notes": ["By Löwdin's projections, Co's d orbitals hold 7.21 electrons, and dxy + dx²−y² − (dxz + dyz)/2 − dz² is −0.41, with z along the axis of Vzz. These counts move charge from anions to cations, so they compare only between sites with like neighbours, and to about 0.03 electron. A positive imbalance makes Vzz more positive, but uneven p orbitals, which aren't counted, often outweigh it.", "Where the asymmetry is near 1, Vzz's sign and axis say little.", "The remaining notes are on the crystal's structure and ground state.", "The crystal's structure is within 0.1 Å of space group Cmcm.", "The crystal's relaxation began in space group Cmcm with 14 atoms in the primitive cell, and didn't keep that symmetry.", "The electrons with a U may settle in several states, and this is the lowest that a search found in this cell."]}, "run_times": {"this_property": ["r²SCAN+U single point with electric field gradients (28 atoms, 144 k-points, spin-polarised): 26 s on 16 vCPUs (AMD EPYC).", "r²SCAN+U single point (28 atoms, 144 k-points, spin-polarised): 25 s on 16 vCPUs (AMD EPYC).", "Together these used 14 vCPU-minutes."]}}